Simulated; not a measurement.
{"formula": "Fe2TiV3(PO4)6", "space_group": "P1", "property": "effective masses", "method": {"name": "r²SCAN+U without spin–orbit coupling or phonons, as the bare bands' conductivity masses, averaged over each edge's carriers at 300 K", "program": "The DFT code and BoltzTraP2 26.3.1"}, "notes": ["A carrier's mass is the harmonic mean over directions.", "The distance to the next band is the least at one k-point, among the states within 0.1 eV of the edge.", "A density-of-states mass is that of one band with both spins which would hold as many carriers.", "The moments are held in their order, which a real crystal may have lost at 300 K. Another order, even of nearly the same energy, can halve or double a heavy mass.", "Values are capped at 50 mₑ. A heavier mass is only rough, and the interpolation's noise can make it far too light.", "These masses can depend strongly on the U, and with the same U two codes differed by a quarter in one of our tests. Real carriers in such a crystal may hop as small polarons, which are left out.", "Coordinates of k are in the reciprocal axes of the conventional cell.", "The remaining notes are on the crystal's structure and ground state.", "In our tests on oxides, the gap in r²SCAN with a U missed measured ones by 0.5 eV on average, and was about as often too wide as too narrow.", "r²SCAN+U can choose the wrong magnetic order, or give one to a crystal that really has none.", "With a U, an order of the d orbitals can distort a crystal far more than it really does."], "caution": "Some of these results are doubtful; see the notes after them.", "structure": {"cell": {"a": 8.423, "b": 8.449, "c": 8.529, "alpha": 60.46, "beta": 60.75, "gamma": 60.87}, "sites": [["Fe", "1a", 0, 0, 0], ["Fe", "1a", 0.4984, 0.5009, 0.4985], ["Ti", "1a", 0.8538, 0.8573, 0.8534], ["V", "1a", 0.1444, 0.144, 0.1429], ["V", "1a", 0.3554, 0.3608, 0.3597], ["V", "1a", 0.6403, 0.6399, 0.6392], ["P", "1a", 0.0406, 0.4558, 0.7513], ["P", "1a", 0.2489, 0.9609, 0.5412], ["P", "1a", 0.4537, 0.7503, 0.041], ["P", "1a", 0.5402, 0.2506, 0.9582], ["P", "1a", 0.7494, 0.0417, 0.4535], ["P", "1a", 0.9575, 0.5421, 0.2484], ["O", "1a", 0.006, 0.3842, 0.1761], ["O", "1a", 0.059, 0.2581, 0.9147], ["O", "1a", 0.0842, 0.9415, 0.7359], ["O", "1a", 0.112, 0.5055, 0.3157], ["O", "1a", 0.1796, 0.0094, 0.3815], ["O", "1a", 0.2373, 0.4485, 0.5937], ["O", "1a", 0.256, 0.9121, 0.0677], ["O", "1a", 0.3116, 0.1169, 0.5096], ["O", "1a", 0.3808, 0.1792, 0.0005], ["O", "1a", 0.4076, 0.7641, 0.5526], ["O", "1a", 0.4462, 0.5876, 0.2354], ["O", "1a", 0.4889, 0.6951, 0.882], ["O", "1a", 0.5011, 0.3086, 0.1166], ["O", "1a", 0.5485, 0.4124, 0.7634], ["O", "1a", 0.5903, 0.2374, 0.4433], ["O", "1a", 0.6148, 0.8195, 0.9963], ["O", "1a", 0.6913, 0.883, 0.4845], ["O", "1a", 0.7388, 0.0897, 0.9339], ["O", "1a", 0.7601, 0.5503, 0.4055], ["O", "1a", 0.8159, 0.9905, 0.6169], ["O", "1a", 0.8842, 0.4915, 0.6875], ["O", "1a", 0.9155, 0.0634, 0.2603], ["O", "1a", 0.9413, 0.7407, 0.0857], ["O", "1a", 0.9901, 0.6162, 0.8214]], "relaxed_in": "r²SCAN+U (U = 2.5 eV on Fe, 1.4 eV on Ti and 1 eV on V)", "starting_structure": "a calculated one from the Materials Project"}, "values": {"electron_mass_mₑ": "over 50", "electron_masses_by_direction_mₑ": {"at 4° from c": 28, "at 24° from [11−1]": "over 50", "at 12° from the normal to the bc plane": "over 50"}, "electron_density_of_states_mass_mₑ": 12, "effective_density_of_conduction_states_at_300_K_per_cm3": 1.1e+21, "conduction_bottom_at": "zone-boundary point k = (0.5, 0, 0.5)", "distance_to_the_next_conduction_band_of_its_spin_eV": 0.06, "distance_to_the_conduction_bottom_of_the_other_spin_eV": 1.01, "hole_mass_mₑ": 6.0, "hole_masses_by_direction_mₑ": {"at 11° from c": 3.3, "at 22° from [10−1]": 6.5, "at 7° from the normal to the ac plane": 25}, "hole_density_of_states_mass_mₑ": 4.2, "effective_density_of_valence_states_at_300_K_per_cm3": 2.1e+20, "valence_top_at": "zone-boundary point k = (0.5, 0, 0.5)", "distance_to_the_next_valence_band_of_its_spin_eV": 0.1, "distance_to_the_valence_top_of_the_other_spin_eV": 0.64}, "ground_state": {"method": "r²SCAN+U", "program": "dft", "energy_above_hull_meV_per_atom": 18, "magnetic_order": "ferromagnetic", "kind_of_order_is_decided_in_this_method": false}, "notes_on_the_results": {"notes": ["Electrons, whose edge lies at the zone-boundary point k = (0.5, 0, 0.5): 27.6 mₑ at 4° from c, 92 at 24° from [11−1] and 220 at 12° from the normal to the bc plane, with a harmonic mean of 58. Their density-of-states mass, that of one band with both spins which would hold as many carriers as all their valleys do, is 12.4 mₑ. At the edge's own wavevector, the next band of its spin lies 0.10 eV higher. Among the states within 0.1 eV of the edge, that vertical distance falls to about 0.06 eV. The other spin's edge lies about 1.01 eV higher.", "The gap of these bands, 0.32 eV, is well under HSE06's, 1.54, but HSE06 can overstate the gaps of such compounds, so either may be the nearer.", "The real crystal may be a metal, without these band edges.", "The remaining notes are on the crystal's structure and ground state.", "The crystal's relaxation began in space group R3 with 36 atoms in the primitive cell, and didn't keep that symmetry.", "The magnetic order is undecided, since the lowest states are too close to rank with confidence."], "on_the_method": {"known_error": "We have no test on magnets or on bands as narrow as its electrons' and holes', whose masses depend strongly on the functional and the U, and whose real carriers often hop as small polarons."}}, "run_times": {"this_property": ["r²SCAN+U single point with band energies, 5 runs (36 atoms, 144 k-points, spin-polarised): from 2.0 min (bands at 1 k-point) to 6.3 min (bands at 282 k-points) on 16 vCPUs (AMD EPYC), summing to 23 min.", "BoltzTraP2, band interpolation and Boltzmann transport (36 atoms, 6 bands, 317 irreducible k-points): 3 s on 4 vCPUs (AMD EPYC).", "Together these used 6.1 vCPU-hours."]}}